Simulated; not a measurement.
{"formula": "ErVO4", "space_group": "I4_1/amd", "property": "the elastic constants, and the bulk, shear and Young's moduli, in HSE06", "method": {"name": "small strains in HSE06, starting from the crystal as relaxed in HSE06", "program": "dft", "run_in": "HSE06", "as_run": ["The DFT code strained the relaxed crystal in HSE06. Its stresses are corrected for a coarse k-mesh by runs of r²SCAN."], "in_general": "The crystal is relaxed in HSE06, with D3 dispersion if its ground state is in HSE06+D3 or has layers, chains or molecules, and strained slightly along each independent direction, in its magnetic order. Each cell's atoms are relaxed on a coarse k-mesh, and r²SCAN's change of stress on a fine one corrects for that, except in magnetic, correlated or nearly gapless insulators. The moduli are Hill's means at 0 K. The DFT code relaxes the crystal and each strained cell's atoms, and gives the stresses. Our own scripts combine them and fit the constants.", "caveats": ["Our PAW files hold the 4f electrons of Er in the core, as those of a trivalent ion, so its 4f moments and levels are left out unless a method treats that shell by name."]}, "notes": ["The DFT code strained the relaxed crystal in HSE06. Its stresses are corrected for a coarse k-mesh by runs of r²SCAN."], "caution": "Some of these results are doubtful; see the notes after them.", "structure": {"origin_choice": 2, "cell": {"a": 7.066, "c": 6.219}, "sites": [["Er", "4a", 0, 0.75, 0.125], ["V", "4b", 0, 0.25, 0.375], ["O", "16h", 0, 0.0658, 0.2007]], "relaxed_in": "HSE06", "starting_structure": "a measured one from the Crystallography Open Database"}, "values": {"bulk_modulus_in_HSE06_in_GPa": 145, "shear_modulus_in_HSE06_in_GPa": 57, "Young's_modulus_in_HSE06_in_GPa": 152}, "notes_on_the_results": {"notes": ["Elastic constants in GPa (atoms relaxed under strains of about 1%, x along a and y in the plane of a and b): C₁₁ = 261, C₁₂ = 51.1, C₁₃ = 92.2, C₃₃ = 336, C₄₄ = 51.7, C₆₆ = 21.7.", "A polycrystal, by Hill's mean: bulk modulus 145 GPa, shear modulus 57.2 GPa, Young's modulus 152 GPa, Poisson's ratio 0.33. The crystal is so anisotropic that the mean is only a rough guide, since Reuss's and Voigt's bounds put the shear modulus between 47.9 and 66.5 GPa.", "Held at HSE06's lattice and not its own, and with its atoms relaxed, r²SCAN gives a bulk modulus of 150 GPa and a shear modulus of 57.6 GPa."]}, "run_times": {"this_calculation": ["r²SCAN relaxation in a fixed cell for the elastic constants, 3 runs (12 atoms, 5×5×5 k-mesh, 4 steps): 9 to 12 s each on 4 vCPUs (AMD EPYC), summing to 32 s.", "r²SCAN relaxation in a fixed cell for the elastic constants, 2 runs (12 atoms, 5×5×5 k-mesh, 5 steps): 8 to 13 s each on 16 vCPUs (AMD EPYC).", "HSE06 relaxation in a fixed cell for the elastic constants, 4 runs (12 atoms, 3×3×3 k-mesh): from 20 s (2 steps) to 66 s (3 steps) on 16 vCPUs (AMD EPYC), summing to 3.5 min.", "r²SCAN single point for the elastic constants, 8 runs (12 atoms): from 3 s (3×3×3 k-mesh) to 6 s (5×5×5 k-mesh) on 4 vCPUs (AMD EPYC), summing to 34 s.", "Together these used 65 vCPU-minutes."]}}